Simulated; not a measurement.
{"formula": "HfZr3N", "space_group": "Pm-3m", "property": "electron–phonon coupling and superconductivity", "method": {"name": "Harmonic phonons and their coupling to the electrons by linear response in r²SCAN, without spin–orbit coupling, and then the isotropic Eliashberg equations, with an assumed μ* of 0.13, the conventional value (arXiv:cond-mat/9604124), which we take at the phonons' root mean square energy", "program": "dft", "known_error": "In our tests on 39 superconductors it gave 0.3 to 5.5 times the measured transition temperature, and typically 1.3 times, on 20 its λ was typically 1.5 times the value inferred from experiment, and a few metals that hardly superconduct, or don't, got transitions of up to 12 K."}, "notes": ["The mesh of phonons stands for a supercell 14 Å wide. The electrons' smearing of 0.4 eV, with which the phonons were calculated, can hide a weak charge-density wave. For the sums over the Fermi surface, the phonons and their coupling were interpolated onto a much denser mesh.", "Our own script gets the gap at 0 K, which is Δ and not 2Δ, from the isotropic transition by Mitrović's fit, the coherence length from that gap, and the penetration depth from λ and the plasma energy, as means over directions for a crystal without defects."], "caution": "Some of these results are doubtful; see the notes after them.", "values": {"electron_phonon_coupling_lambda": 0.52, "lambda_by_the_element_that_moves": {"Hf": 0.15, "Zr": 0.35, "N": 0.02}, "three_lowest_branches_share_of_lambda_percent": 32, "most_strongly_coupled_share_of_the_zone_that_gives_half_of_lambda_percent": 42, "superconducting_temperature_K": 1.5, "superconducting_temperature_at_other_mu_star_K": {"0.10": 2.4, "0.16": 0.81}, "superconducting_temperature_anisotropic_K": 1.8, "superconducting_temperature_by_mcmillans_formula_K": 1.7, "superconducting_temperature_by_allen_and_dynes_formula_K": 1.7, "superconducting_gap_meV": 0.23, "gap_spread_percent": 63, "london_penetration_depth_nm": 56, "coherence_length_nm": 240, "sommerfeld_coefficient_with_phonon_enhancement_mJ_per_K2_per_mol_of_formula_units": 16, "states_of_both_spins_at_fermi_level_per_eV_per_atom": 0.89, "plasma_energy_eV": 4.3, "root_mean_square_fermi_speed_1e6_m_per_s": 0.39, "coupling_weighted_logarithmic_mean_phonon_energy_meV": 16, "coupling_weighted_root_mean_square_phonon_energy_meV": 21, "lambda_times_mean_square_phonon_energy_meV2": 230, "phonon_energy_below_which_half_of_lambda_lies_meV": 17, "highest_phonon_energy_meV": 63}, "structure": {"cell": {"a": 4.549}, "sites": [["Hf", "1a", 0, 0, 0], ["Zr", "3c", 0, 0.5, 0.5], ["N", "1b", 0.5, 0.5, 0.5]], "relaxed_in": "r²SCAN", "starting_structure": "a calculated one from the Alexandria database"}, "ground_state": {"method": "r²SCAN", "program": "dft", "energy_above_hull_meV_per_atom": 62, "magnetic_order": "none"}, "notes_on_the_results": {"notes": ["The anisotropic transition temperature is from equations that let the gap vary over the Fermi surface, and follow the density of states away from the Fermi level. At a quarter of that temperature, the middle 90% of the states at the Fermi level have gaps of 0.17 to 0.33 meV, a spread of 63% of their mean.", "With an eighth of the points on the mesh for the Fermi surface, λ comes out 1% higher, and the transition within 0.1 K. The full mesh's density of states is within 3% of the converged one. The phonons' own mesh wasn't refined. The phonons were calculated directly at none of the wavevectors that would double the primitive cell, so an instability there could be missed.", "The remaining notes are on the crystal's structure and ground state.", "Another structure of this formula, one from Alexandria in space group Pmn2_1, lies 45 meV per atom below the crystal."]}, "run_times": {"this_property": ["r²SCAN single point, 2 runs (5 atoms): 6 s (5×5×5 k-mesh) and 9 s (11×11×11 k-mesh) on 4 vCPUs (Intel Xeon).", "r²SCAN relaxation (5 atoms, 500 k-points, 3 steps): 9 s on 4 vCPUs (Intel Xeon).", "r²SCAN DFPT electron–phonon coupling with its ground state, Boltzmann resistivity and Eliashberg equations (5 atoms, 6×6×6 k-mesh, 3×3×3 q-mesh, 18×18×18 fine k- and q-mesh): 4.7 min on 16 vCPUs (Intel Xeon).", "Together these used 77 vCPU-minutes."]}}